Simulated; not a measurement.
{"formula": "BaMn(PO4)2", "space_group": "P-3", "property": "band gap and magnetic moments under pressure", "method": {"name": "r²SCAN+U (U = 1.7 eV on Mn), from cells of slightly less and more volume with the shape and atoms relaxed, at 0 K", "program": "dft", "known_error": "In our tests of r²SCAN on nine mostly stiff crystals without moments, the gap's dE/d ln V was on average 1.0 eV from the measured one and its dE/dP 7 meV per GPa, though a soft crystal's error per GPa can be many times that, and those tests say nothing of a magnet's slopes."}, "notes": ["The remaining notes are on the crystal's structure and ground state.", "In our tests on oxides, the gap in r²SCAN with a U missed measured ones by 0.5 eV on average, and was about as often too wide as too narrow.", "r²SCAN+U can choose the wrong magnetic order, or give one to a crystal that really has none."], "caution": "The crystal's structure or ground state is in some doubt; see the notes after the results.", "structure": {"cell": {"a": 4.796, "c": 7.639}, "sites": [["Ba", "1a", 0, 0, 0], ["Mn", "1b", 0, 0, 0.5], ["P", "2d", "1/3", "2/3", 0.29], ["O", "2d", "1/3", "2/3", 0.0912], ["O", "6g", 0.0548, 0.3375, 0.3515]], "relaxed_in": "r²SCAN+U (U = 1.7 eV on Mn)", "starting_structure": "a calculated one from the Alexandria database"}, "values": {"gap_slope_with_pressure_meV_per_GPa": 34.2, "gap_slope_with_log_volume_eV": -2.17, "least_direct_gap_slope_with_log_volume_eV": -1.96, "log_moment_slope_with_log_volume": 0.16, "hydrostatic_bulk_modulus_GPa": 63.4}, "ground_state": {"method": "r²SCAN+U", "program": "dft", "energy_above_hull_meV_per_atom": 0, "band_gap_eV": 2.43, "magnetic_order": "ferromagnetic", "kind_of_order_is_decided_in_this_method": false}, "notes_on_the_results": {"notes": ["With 2% less and more volume (steps of 0.02 in ln V), and the shape and atoms relaxed, in the same magnetic order, the pressure changes by +1.33 and −1.21 GPa, which is a bulk modulus of 63.4 GPa. Each 1% of volume changes a by 0.28% and c by 0.45%.", "The r²SCAN+U gap changes by +42 meV when squeezed and by −45 meV when stretched, so dE/d ln V is −2.17 eV and dE/dP is 34.2 meV per GPa.", "The least direct gap changes by +38 meV when squeezed and by −40 meV when stretched, so its dE/d ln V is −1.96 eV and its dE/dP is 30.9 meV per GPa.", "The integral of the spin density's size, which is 0.29 μB per atom, changes by −0.31% when squeezed and by +0.31% when stretched, so d ln m/d ln V is 0.16. The net moment doesn't change.", "The remaining notes are on the crystal's structure and ground state.", "The magnetic order is undecided, since the lowest states are too close to rank with confidence.", "The gap depends on the order: in r²SCAN+U and on the same k-points, another state, with opposed spins and no net moment, has a gap that is 0.06 eV wider."]}, "run_times": {"this_property": ["r²SCAN+U relaxation in a fixed cell, 5 runs (12 atoms, 288 k-points, spin-polarised): from 13 s (2 steps) to 21 s (5 steps) on 16 vCPUs (AMD EPYC), summing to 88 s.", "r²SCAN+U single point with band energies, 3 runs (12 atoms, 288 k-points, bands at 52 k-points, spin-polarised): 13 to 14 s each on 16 vCPUs (AMD EPYC), summing to 41 s.", "Together these used 34 vCPU-minutes."]}}